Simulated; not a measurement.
{"formula": "Ba4Y2Cu5FeO14", "space_group": "Cmmm", "property": "magnetic ground state among collinear orders", "method": {"name": "r²SCAN+U (U = 2.5 eV on Fe)", "program": "dft", "known_error": "On oxides and halides with a U in our tests, it told rightly whether a magnet has a net moment or is an antiferromagnet in 158 of 184, missed measured ordered moments by 0.3 μB on average, and gave an order to 10 of 11 that really have none. Its competing phases and elements may have used any of our builds. Put on one zero, their energies agreed within 0.13 meV per atom in nine of ten, but about one magnetic run in fifty ended in another state."}, "notes": ["The moments are spins alone, and a site's is that within a sphere whose radius is about 0.4 of its atom's shortest bond.", "A label such as Cu1 counts that element's sites, in the structure's order.", "r²SCAN binds monovalent Cu in oxides too weakly against divalent Cu and the metal, by about 0.1 eV for each Cu atom in our test against measurement. So it makes Cu₂O unstable against CuO and Cu, though the real one is stable."], "caution": "Some of these results are doubtful; see the notes after them.", "structure": {"cell": {"a": 7.714, "b": 23.426, "c": 3.833}, "sites": [["Ba", "8p", 0.2487, 0.4072, 0], ["Y", "4e", 0.25, 0.25, 0], ["Cu", "2c", 0.5, 0, 0.5], ["Cu", "4j", 0, 0.1795, 0.5], ["Cu", "4j", 0, 0.3214, 0.5], ["Fe", "2d", 0, 0, 0.5], ["O", "4h", 0.2497, 0, 0.5], ["O", "4i", 0, 0.1892, 0], ["O", "4i", 0, 0.3111, 0], ["O", "4j", 0, 0.0781, 0.5], ["O", "4j", 0, 0.4208, 0.5], ["O", "8q", 0.2499, 0.1892, 0.5]], "relaxed_in": "r²SCAN+U (U = 2.5 eV on Fe)", "starting_structure": "a calculated one from the Materials Project"}, "values": {"magnetic_order": "antiferromagnetic", "kind_of_order_is_decided_in_this_method": true, "net_moment_μB_per_formula_unit": 0.0, "site_moments_μB": {"Cu1": [0.15, -0.15], "Cu3": [0.45, -0.45], "Cu2": [0.44, -0.44], "Fe": [2.7, -2.7], "O4": [0.04, -0.04]}, "list_of_orders": [{"order": "the ground state's order (spins opposed in all of the Fe–Fe pairs at 3.82 Å and none at 12.35 Å)", "energy_meV_per_magnetic_atom": -132}, {"order": "spins opposed in all of the Fe–Fe pairs at 3.82 Å and all at 12.35 Å", "energy_meV_per_magnetic_atom": -117}, {"order": "spins opposed in all of the Fe–Fe pairs at 3.82 Å and all at 12.35 Å (0.2 μB on only 1/5 of the Cu)", "energy_meV_per_magnetic_atom": -3.9}, {"order": "parallel spins (0.2 μB on only 1/5 of the Cu)", "energy_meV_per_magnetic_atom": 0}]}, "ground_state": {"method": "r²SCAN+U", "program": "dft", "energy_above_hull_meV_per_atom": 31}, "notes_on_the_results": {"notes": ["By their coarse meshes of k-points, the list's energies can be several meV off.", "The crystal's relaxation began in space group C2/m with 26 atoms in the primitive cell, and ended within 0.03 Å of the higher symmetry of space group Cmmm.", "Spins are opposed in all of the Fe–Fe pairs at 3.83 Å. The spins form alternating (001) layers, 3.8 Å apart. The pairs that O bridges at over 140° are Cu–O–Cu at 3.83 Å (166 to 167°) and 3.86 Å (166°), all opposed; and Cu–O–Fe at 4.21 Å (180°), all opposed.", "This is the lowest state found from 52 collinear starts. The list's distances and energies, per Fe, are from rougher runs with fewer k-points, on the structure relaxed from parallel spins. With the two compared states relaxed and with the full k-points, this state lies 160 meV per Fe below parallel spins. The list leaves out further states, from −120 up.", "The electrons with a U may settle in several states, and this is the lowest that a search found in this cell.", "The crystal comes out as a metal with its U, which suits insulators: a U favours moments, and an order of charges or orbitals that would open a gap can be missed."]}}